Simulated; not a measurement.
{"series": "Responses to fields and strains: ZrO2 with 2n La on cation sites and n anion vacancies, in a cell of 32 formula units, with the dopants in quasi-random arrangement 3, stress-free", "what_changes": "the number n", "about": "These values are gathered from the members' own records, and the series may have further members that aren't given here. A pair of members is compared in the methods that have both. The methods disagree on it if two put it in opposite orders, each by more than any stated margin, and it's otherwise too close to tell if one is within that margin. Signs are counted likewise. A percentage is null where the mean size is within the margin. Agreement between methods doesn't show that they're right.", "quantities": [{"quantity": "the polar phase's mean static permittivity", "methods_and_checks": ["DFT, for one domain at 0 K, from structures that the learned potential PET-MAD proposed. Each functional has its own relaxations. Against measurements, the static permittivity of stress-free cells in r²SCAN+rVV10 had errors of −31 to +145% (8 values) in HfO2 and its alloys and −11 to +27% (6 values) in ZrO2 and its alloys."], "members": [{"member": "n = 0 (Zr32O64)", "r²SCAN+rVV10": 25.0, "r²SCAN": 25.8, "PBEsol": 26.4, "LDA": 24.5, "HSE06": 24.8}, {"member": "n = 1 (Zr30La2O63)", "r²SCAN+rVV10": 28.8, "r²SCAN": 29.3, "PBEsol": 30.3, "LDA": 29.1, "HSE06": 27.9}, {"member": "n = 2 (Zr28La4O62)", "r²SCAN+rVV10": 27.1, "r²SCAN": 27.6, "PBEsol": 28.5, "LDA": 27.9, "HSE06": 26.8}], "agreement": {"margin": 0.3, "all methods": {"on_each_member's_sign": {"agree": 3, "disagree": 0}, "on_each_pair's_order": {"agree": 3, "disagree": 0}}, "r²SCAN against r²SCAN+rVV10": {"on_each_member's_sign": {"agree": 3, "disagree": 0}, "on_each_pair's_order": {"agree": 3, "disagree": 0}, "mean_difference": 0.6, "mean_absolute_difference_as_percent_of_the_mean_size": 2.2, "mean_absolute_difference_in_changes_between_members_as_percent_of_their_mean_size": 7.9}, "PBEsol against r²SCAN+rVV10": {"on_each_member's_sign": {"agree": 3, "disagree": 0}, "on_each_pair's_order": {"agree": 3, "disagree": 0}, "mean_difference": 1.43, "mean_absolute_difference_as_percent_of_the_mean_size": 5.3, "mean_absolute_difference_in_changes_between_members_as_percent_of_their_mean_size": 2.6}, "LDA against r²SCAN+rVV10": {"on_each_member's_sign": {"agree": 3, "disagree": 0}, "on_each_pair's_order": {"agree": 3, "disagree": 0}, "mean_difference": 0.2, "mean_absolute_difference_as_percent_of_the_mean_size": 2.0, "mean_absolute_difference_in_changes_between_members_as_percent_of_their_mean_size": 34.2}, "HSE06 against r²SCAN+rVV10": {"on_each_member's_sign": {"agree": 3, "disagree": 0}, "on_each_pair's_order": {"agree": 3, "disagree": 0}, "mean_difference": -0.467, "mean_absolute_difference_as_percent_of_the_mean_size": 1.7, "mean_absolute_difference_in_changes_between_members_as_percent_of_their_mean_size": 18.4}}}, {"quantity": "the polar phase's e33, in C/m²", "methods_and_checks": ["DFT, for one domain at 0 K, from structures that the learned potential PET-MAD proposed. Each functional has its own relaxations. Signs are for an axis along the polarisation, as counted from the fluorite structure. This quantity wasn't checked against measurements in HfO2 or ZrO2."], "members": [{"member": "n = 0 (Zr32O64)", "r²SCAN+rVV10": -1.66, "r²SCAN": -1.48, "PBEsol": -1.56, "LDA": -1.78, "HSE06": -1.41}, {"member": "n = 1 (Zr30La2O63)", "r²SCAN": -1.12, "PBEsol": -1.16, "LDA": -1.19, "HSE06": -0.97}, {"member": "n = 2 (Zr28La4O62)", "r²SCAN": -1.34, "PBEsol": -1.29, "LDA": -0.99, "HSE06": -1.31}]}, {"quantity": "the polar phase's d33 with its plane clamped, in pm/V", "methods_and_checks": ["DFT, for one domain at 0 K, from structures that the learned potential PET-MAD proposed. Each functional has its own relaxations. Signs are for an axis along the polarisation, as counted from the fluorite structure. This quantity wasn't checked against measurements in HfO2 or ZrO2."], "members": [{"member": "n = 0 (Zr32O64)", "r²SCAN+rVV10": -4.43, "r²SCAN": -3.9, "PBEsol": -4.29, "LDA": -4.76, "HSE06": -3.56}, {"member": "n = 1 (Zr30La2O63)", "r²SCAN+rVV10": -3.57, "r²SCAN": -2.96, "PBEsol": -3.1, "LDA": -2.91, "HSE06": -2.48}, {"member": "n = 2 (Zr28La4O62)", "r²SCAN": -4.4, "PBEsol": -4.42, "LDA": -3.36, "HSE06": -4.07}]}, {"quantity": "the tetragonal phase's mean static permittivity", "methods_and_checks": ["DFT, for one domain at 0 K, from structures that the learned potential PET-MAD proposed. Each functional has its own relaxations. Against measurements, the static permittivity of stress-free cells in r²SCAN+rVV10 had errors of −31 to +145% (8 values) in HfO2 and its alloys and −11 to +27% (6 values) in ZrO2 and its alloys."], "members": [{"member": "n = 0 (Zr32O64)", "r²SCAN+rVV10": 48.7, "r²SCAN": 56.8, "PBEsol": 51.5, "LDA": 40.2, "HSE06": 52.3}, {"member": "n = 1 (Zr30La2O63)", "note": "In HSE06 the tetragonal cell has distorted with the cell's own period, and only 72% of the Hf and Zr that could have eight bonds keep them. That can halve its permittivity. The other methods are in a less distorted form. The tetragonal phase's ions don't respond linearly to fields of ±1 MV/cm in r²SCAN+rVV10, so its linear values may hold only for much smaller ones.", "r²SCAN+rVV10": 57.6, "r²SCAN": 65.3, "PBEsol": 53.4, "LDA": 40.9, "HSE06": 64.3}, {"member": "n = 2 (Zr28La4O62)", "note": "In every method the tetragonal cell has distorted with the cell's own period, and only 19 to 38% of the Hf and Zr that could have eight bonds keep them. That can halve its permittivity.", "r²SCAN+rVV10": 33.2, "r²SCAN": 33.6, "PBEsol": 74.1, "LDA": 33.4, "HSE06": 32.4}], "agreement": {"margin": 0.4, "all methods": {"on_each_member's_sign": {"agree": 3, "disagree": 0}, "on_each_pair's_order": {"agree": 1, "disagree": 2}}, "r²SCAN against r²SCAN+rVV10": {"on_each_member's_sign": {"agree": 3, "disagree": 0}, "on_each_pair's_order": {"agree": 3, "disagree": 0}, "mean_difference": 5.4, "mean_absolute_difference_as_percent_of_the_mean_size": 11.6, "mean_absolute_difference_in_changes_between_members_as_percent_of_their_mean_size": 31.6}, "PBEsol against r²SCAN+rVV10": {"on_each_member's_sign": {"agree": 3, "disagree": 0}, "on_each_pair's_order": {"agree": 1, "disagree": 2}, "mean_difference": 13.2, "mean_absolute_difference_as_percent_of_the_mean_size": 34.3, "mean_absolute_difference_in_changes_between_members_as_percent_of_their_mean_size": 184.8}, "LDA against r²SCAN+rVV10": {"on_each_member's_sign": {"agree": 3, "disagree": 0}, "on_each_pair's_order": {"agree": 3, "disagree": 0}, "mean_difference": -8.33, "mean_absolute_difference_as_percent_of_the_mean_size": 18.2, "mean_absolute_difference_in_changes_between_members_as_percent_of_their_mean_size": 69.3}, "HSE06 against r²SCAN+rVV10": {"on_each_member's_sign": {"agree": 3, "disagree": 0}, "on_each_pair's_order": {"agree": 3, "disagree": 0}, "mean_difference": 3.17, "mean_absolute_difference_as_percent_of_the_mean_size": 8.0, "mean_absolute_difference_in_changes_between_members_as_percent_of_their_mean_size": 30.7}}}, {"quantity": "the monoclinic phase's mean static permittivity", "methods_and_checks": ["DFT, for one domain at 0 K, from structures that the learned potential PET-MAD proposed. Each functional has its own relaxations. Against measurements, the static permittivity of stress-free cells in r²SCAN+rVV10 had errors of −31 to +145% (8 values) in HfO2 and its alloys and −11 to +27% (6 values) in ZrO2 and its alloys."], "members": [{"member": "n = 0 (Zr32O64)", "r²SCAN+rVV10": 19.8, "r²SCAN": 20.1, "PBEsol": 20.6, "LDA": 19.5, "HSE06": 19.2}, {"member": "n = 1 (Zr30La2O63)", "r²SCAN+rVV10": 20.6, "r²SCAN": 21.1, "PBEsol": 21.5, "LDA": 20.2, "HSE06": 20.3}, {"member": "n = 2 (Zr28La4O62)", "note": "Its own record lists a doubt. Of two searches for the stress-free monoclinic phase, before any neutral vacancy was added, the less distorted cell was kept, which lay 19% of the way to another phase or variant. The other, at 39%, was 2 meV per formula unit lower in r²SCAN+rVV10.", "r²SCAN+rVV10": 21.9, "r²SCAN": 23.1, "PBEsol": 23.2, "LDA": 21.4, "HSE06": 22.0}], "agreement": {"margin": 0.2, "all methods": {"on_each_member's_sign": {"agree": 3, "disagree": 0}, "on_each_pair's_order": {"agree": 3, "disagree": 0}}, "r²SCAN against r²SCAN+rVV10": {"on_each_member's_sign": {"agree": 3, "disagree": 0}, "on_each_pair's_order": {"agree": 3, "disagree": 0}, "mean_difference": 0.667, "mean_absolute_difference_as_percent_of_the_mean_size": 3.2, "mean_absolute_difference_in_changes_between_members_as_percent_of_their_mean_size": 42.9}, "PBEsol against r²SCAN+rVV10": {"on_each_member's_sign": {"agree": 3, "disagree": 0}, "on_each_pair's_order": {"agree": 3, "disagree": 0}, "mean_difference": 1.0, "mean_absolute_difference_as_percent_of_the_mean_size": 4.8, "mean_absolute_difference_in_changes_between_members_as_percent_of_their_mean_size": 23.8}, "LDA against r²SCAN+rVV10": {"on_each_member's_sign": {"agree": 3, "disagree": 0}, "on_each_pair's_order": {"agree": 3, "disagree": 0}, "mean_difference": -0.4, "mean_absolute_difference_as_percent_of_the_mean_size": 1.9, "mean_absolute_difference_in_changes_between_members_as_percent_of_their_mean_size": 9.5}, "HSE06 against r²SCAN+rVV10": {"on_each_member's_sign": {"agree": 3, "disagree": 0}, "on_each_pair's_order": {"agree": 3, "disagree": 0}, "mean_difference": -0.267, "mean_absolute_difference_as_percent_of_the_mean_size": 1.6, "mean_absolute_difference_in_changes_between_members_as_percent_of_their_mean_size": 33.3}}}]}